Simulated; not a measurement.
{"formula": "CsKPH", "space_group": "P3m1", "property": "band gap", "method": {"name": "HSE06, without phonons or spin–orbit coupling, but for the values that name the coupling", "program": "dft", "known_error": "In our tests on 150 semiconductors to which it gave 1 to 4 eV, HSE06 missed the measured gap by 0.3 eV on average, and was up to about 1 eV too narrow in ionic ones."}, "structure": {"cell": {"a": 5.492, "c": 4.545}, "sites": [["Cs", "1a", 0, 0, 0], ["K", "1b", "1/3", "2/3", 0.4196], ["P", "1c", "2/3", "1/3", 0.586], ["H", "1c", "2/3", "1/3", 0.9037]], "relaxed_in": "r²SCAN+rVV10", "starting_structure": "a calculated one from the Alexandria database"}, "values": {"band_gap_eV": 1.99, "gap_type": "indirect", "valence_top_at": "H", "conduction_bottom_at": "Γ", "least_direct_gap_eV": 2.35, "least_direct_gap_at": "Γ", "band_gap_with_spin_orbit_eV": 1.98}, "ground_state": {"method": "r²SCAN+rVV10", "program": "dft", "energy_above_hull_meV_per_atom": 40, "band_gap_eV": 1.57, "magnetic_order": "none"}, "notes_on_the_results": {"notes": ["The gap with spin–orbit coupling is HSE06's, less the 0.01 eV that the coupling takes from the gap in r²SCAN on this structure."]}, "run_times": {"this_property": ["HSE06 single point with band energies (4 atoms, 5×5×5 k-mesh, bands at 5 k-points): 16 s on 16 vCPUs (Intel Xeon).", "r²SCAN single point, 2 runs (4 atoms): 5 s (5×5×5 k-mesh) and 10 s (384 k-points) on 4 vCPUs (Intel Xeon).", "r²SCAN single point with band energies, 2 runs (4 atoms, 5×5×5 k-mesh): 9 s (bands at 29 k-points) and 10 s (bands at 94 k-points) on 4 vCPUs (Intel Xeon).", "r²SCAN+SOC single point with band energies (4 atoms, 5×5×5 k-mesh, with a search for the band edges over many further k-points): 11 s on 16 vCPUs (Intel Xeon).", "Together these used 9.5 vCPU-minutes.", "Of these, the runs added for a study of the band edges with spin–orbit coupling (methods run: r²SCAN, r²SCAN+SOC) used 5.2 vCPU-minutes.", "A calculation may also rest on runs that weren't added for it."]}}